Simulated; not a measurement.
{"formula": "Ba2GaBi3", "space_group": "Pmm2", "property": "relaxed structure and formation energy", "method": {"name": "r²SCAN+rVV10", "program": "dft"}, "notes": ["A learned potential took the relaxation's first steps, and DFT finished it. No distortion of lower symmetry was looked for, except any that an order of spins or orbitals brings, so the crystal may be unstable against one.", "The hull is built from a list of measured and predicted phases of these elements, in the same method. Most of those were relaxed by a learned potential and then loosely by DFT, which in a few left the potential's cell as it was.", "Without spin–orbit coupling, which lowers free atoms of Tl, Pb, Bi and Po, the cohesive energy is too high.", "The states at the Fermi level are averaged over about 0.1 eV.", "A label such as Ba1 counts that element's sites, in the structure's order.", "The formation energy is relative to bcc Ba, α-Ga and rhombohedral Bi.", "Our list of phases has no other structure of this formula, so none was compared."], "values": {"formation_energy_eV_per_atom": -0.711, "energy_above_hull_meV_per_atom": 102, "cohesive_energy_eV_per_atom": 3.23, "band_gap_eV": 0.0, "states_at_fermi_level_per_eV_per_atom": 0.48, "unenhanced_sommerfeld_coefficient_mJ_per_K2_per_mol_of_atoms": 1.13, "density_g_per_cm3": 7.24, "volume_Å3_per_atom": 37.14, "magnetic_order": "none", "formation_energy_with_spin_orbit_eV_per_atom": -0.711, "band_gap_with_spin_orbit_eV": 0.0, "states_at_fermi_level_with_spin_orbit_per_eV_per_atom": 0.55, "dimensions_of_bonding": 3, "is_polar": true, "nearest_neighbours_Å": {"Ga–Bi": 2.79, "Bi–Bi": 3.13, "Ba–Bi": 3.66}, "neighbours": {"Ba1": "10 Bi (4 at 3.72, 4 at 3.90 and 2 at 4.16 Å) and 2 Ga at 3.92 Å", "Ba2": "8 Bi (4 at 3.66, 2 at 3.79 and 2 at 4.02 Å) and 4 Ga at 3.83 Å", "Ga": "3 Bi (1 at 2.79 and 2 at 2.80 Å) and 6 Ba (4 at 3.83 and 2 at 3.92 Å)", "Bi1": "1 Ga at 2.79 Å, 2 Bi at 3.22 Å and 6 Ba (4 at 3.66 and 2 at 4.16 Å)", "Bi2": "3 Bi (1 at 3.13 and 2 at 3.22 Å) and 6 Ba (4 at 3.72 and 2 at 4.02 Å)", "Bi3": "2 Ga at 2.80 Å (125° apart), 1 Bi at 3.13 Å and 6 Ba (2 at 3.79 and 4 at 3.90 Å)"}, "lowest_mixture_of_other_formulas": [{"formula": "Ba2Bi3", "space_group": "Immm", "share_of_atoms": 0.417, "formation_energy_eV_per_atom": -0.952, "structure_is_from": "the Materials Project"}, {"formula": "BaBi2", "space_group": "P2_1/m", "share_of_atoms": 0.375, "formation_energy_eV_per_atom": -0.817, "structure_is_by_analogy": true}, {"formula": "BaGa4", "space_group": "I4/mmm", "share_of_atoms": 0.208, "formation_energy_eV_per_atom": -0.527, "structure_is_from": "the Materials Project"}], "energy_above_that_mixture_meV_per_atom": 102}, "structure": {"cell": {"a": 4.837, "b": 4.977, "c": 9.258}, "sites": [["Ba", "1a", 0, 0, 0], ["Ba", "1b", 0, 0.5, 0.4917], ["Ga", "1c", 0.5, 0, 0.6674], ["Bi", "1c", 0.5, 0, 0.3661], ["Bi", "1d", 0.5, 0.5, 0.1447], ["Bi", "1d", 0.5, 0.5, 0.807]], "relaxed_in": "r²SCAN+rVV10", "before_relaxation": {"source": "a calculated one from the Alexandria database", "space_group": "Pmm2", "cell": {"a": 4.87, "b": 5.261, "c": 9.079}, "sites": [["Ba", "1a", 0, 0, 0], ["Ba", "1b", 0, 0.5, 0.4907], ["Ga", "1c", 0.5, 0, 0.6727], ["Bi", "1c", 0.5, 0, 0.3566], ["Bi", "1d", 0.5, 0.5, 0.156], ["Bi", "1d", 0.5, 0.5, 0.8102]]}}, "notes_on_the_results": {"notes": ["The values with spin–orbit coupling rest on a further run, with no atom moved. All the others leave it out. The coupling's change in the states at the Fermi level is only rough, above all near a band's edge, since its tetrahedra aren't corrected for the bands' curvature.", "No moments survive from a start with parallel spins."], "on_the_method": {"known_error": "On compounds with a large volume per atom in our tests, it missed measured formation enthalpies by 0.06 eV per atom and volumes by 1.7% on average. Its competing phases and elements may have used any of our builds. Put on one zero, their energies agreed within 0.13 meV per atom in nine of ten, but about one magnetic run in fifty ended in another state."}}, "run_times": {"relaxation_and_ground_state": ["The learned potential PET-MAD, first guess at the structure, which DFT may not use (6 atoms): 11 s on 4 vCPUs (AMD EPYC).", "r²SCAN+rVV10 single point, 3 runs (6 atoms): from 9 s (144 k-points, light settings) to 17 s (48 k-points, spin-polarised) on 4 vCPUs (AMD EPYC), summing to 38 s.", "r²SCAN+rVV10 relaxation, 2 runs (6 atoms): 11 s (180 k-points, 6 steps) and 19 s (392 k-points, 5 steps) on 16 vCPUs (AMD EPYC).", "r²SCAN+rVV10 single point with band energies (6 atoms, 192 k-points, bands at 195 k-points): 15 s on 16 vCPUs (AMD EPYC).", "r²SCAN+rVV10 single point with density of states (6 atoms, 108 k-points, 864-point k-mesh for the density of states): 16 s on 16 vCPUs (AMD EPYC).", "r²SCAN+rVV10+SOC single point with density of states (6 atoms, 108 k-points, 864-point k-mesh for the density of states): 27 s on 16 vCPUs (AMD EPYC).", "Together these used 27 vCPU-minutes."]}}